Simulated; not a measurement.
{"formula": "La4Sn5Si2", "space_group": "P2/m", "property": "orbital make-up of the electronic states", "method": {"name": "r²SCAN, with Löwdin's projections of the states", "program": "our DFT code", "known_error": "In our tests on 61 crystals, our DFT code and VASP agreed within 0.05 eV on a centre and 1 point on a share nine times in ten, but another choice of orbitals often changes a share by 10 to 60% of itself, and typically moves a centre by 0.1 eV, or by 0.3 for an early metal's d and 0.7 for a metal's p."}, "notes": ["Our DFT code projects the states on free atoms' orbitals, made orthogonal by Löwdin's method, and our own script averages over energy, so counts and shares are approximate.", "A shell's centre is the mean energy of the middle 80% of its filled states, over all its element's atoms, and its marks are the means around their 10% and 90% points. Its count includes its share of the bonds, so a formally empty shell has one too.", "Energies are from the Fermi level, and states are counted down to −12 eV, or −17 for La 5d, Sn 5s, Sn 5p and Si 3p. A shell may have gaps between its marks, so its centre is a mean and needn't be a level. Weight in a distant band can pull a mark far out, and the centre too.", "Densities of states are of both spins, and are converged to about 5%, except beside narrow peaks and in dips. Those at the Fermi level are averaged over about 0.1 eV, so beside a steep edge they take in its tail.", "The rest of the states lies in shells that aren't named, such as most elements' outer s, or in no orbital, as between the atoms. Most metals' empty p shells aren't projected on, so their neighbours' counts and shares take in part of that weight.", "The d shell of La is wide enough to take in part of the neighbours' states, so its weight in the filled states and at the Fermi level can be too high.", "The f shell of La is empty in the free atom, so its count is mixed in from other states, and its weight in the filled states and at the Fermi level depends much on the projection.", "These states are calculated without spin–orbit coupling, which would split Sn 5p."], "values": {"filled_shells": {"La 5d": {"electrons_per_atom": 2.2, "centre_eV": -2.2, "lower_mark_eV": -7.2, "upper_mark_eV": -0.4}, "La 4f": {"electrons_per_atom": 0.2, "centre_eV": -1.46, "lower_mark_eV": -4.9, "upper_mark_eV": -0.1}, "Sn 5s": {"electrons_per_atom": 1.4, "centre_eV": -7.26, "lower_mark_eV": -9.3, "upper_mark_eV": -2.9}, "Sn 5p": {"electrons_per_atom": 2.6, "centre_eV": -2.55, "lower_mark_eV": -6.4, "upper_mark_eV": -0.8}, "Si 3p": {"electrons_per_atom": 2.8, "centre_eV": -3.18, "lower_mark_eV": -7.4, "upper_mark_eV": -1.2}}, "states_at_the_fermi_level_per_eV_per_atom": 0.37, "mean_states_per_eV_per_atom_in_ranges_from_the_fermi_level": {"−1.5 to 0 eV": 0.51, "−0.3 to 0 eV": 0.49, "0 to 0.3 eV": 0.43, "0 to 1.5 eV": 0.67}, "shares_at_the_fermi_level_percent": {"La 5d": 38, "Sn 5p": 31, "La 4f": 9, "Si 3p": 8, "Sn 5s": 7, "the rest": 7}, "states_at_the_fermi_level_per_eV_per_atom_of_its_element": {"La 5d": 0.39, "La 4f": 0.096, "Sn 5s": 0.055, "Sn 5p": 0.25, "Si 3p": 0.17}}, "structure": {"cell": {"a": 7.585, "b": 4.57, "c": 8.931, "beta": 93.38}, "sites": [["La", "2m", 0.2638, 0, 0.6023], ["La", "2m", 0.2799, 0, 0.1395], ["Sn", "1b", 0, 0.5, 0], ["Sn", "2n", 0.0611, 0.5, 0.344], ["Sn", "2n", 0.3695, 0.5, 0.868], ["Si", "2n", 0.4185, 0.5, 0.382]], "relaxed_in": "r²SCAN", "starting_structure": "a calculated one from the Alexandria database"}, "ground_state": {"method": "r²SCAN", "program": "our DFT code", "energy_above_hull_meV_per_atom": 27, "magnetic_order": "none"}, "notes_on_the_results": {"notes": ["Within 1.5 eV of the Fermi level the density of states, per eV and atom and averaged over about 0.1 eV, is highest (1.06) at the upper end of that range. Within 1.5 eV of the Fermi level it is lowest (0.37) at the Fermi level."]}, "run_times": {"this_property": ["Our DFT code, r²SCAN single point with density of states (11 atoms, 160 k-points, 1,080-point k-mesh for the density of states): 53 s on 16 vCPUs (AMD EPYC)."]}}